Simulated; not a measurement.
{"film": "amorphous Ga₂O₃", "defect": "one added H", "method": "Plane-wave PAW DFT in VASP 6.6.1, with the potentials In_d, Ga_d_GW, Zn, O and H, at 450 eV, in a periodic amorphous cell of about 72 metal atoms, made self-consistent at the one k-point (¼, ¼, ¼). Each run begins with a rough one in PBEsol, which in a charged cell gives a BRMIX warning, as it starts from neutral atoms. Every run is a single point at a structure that r²SCAN relaxed in our DFT code, in a cell that a learned potential had quenched. A defect's structure is a minimum from a search about one site. It needn't be the lowest there, nor its charge the stable one. The cell has one defect for about 100 O, and a uniform background cancels any charge. Its O are matched to the perfect film's by the least movement, which also names any vacant site, and a distance from the defect is from the nearest of that site and its H. r²SCAN and LAK are meta-GGAs, and HSE06 is a screened hybrid. A quadrupole coupling, as NMR sees it, is C_Q = eQV_zz/h, where V_zz is the largest principal value in size of the electric field gradient at the nucleus, with the atoms at rest and no spin. η is that tensor's asymmetry, from 0 to 1, and near 1 the sign of C_Q means little. Q is 2.85783 for ²H, −25.58 for ¹⁷O, 772 for ¹¹⁵In, 107 for ⁷¹Ga and 122 for ⁶⁷Zn, in mb (Pyykkö, Mol. Phys. 116, 1328, 2018), the last good to 8%. The cores are frozen, so their polarisation is left out. The atoms described are any H, any hydroxyl's O, the nearest metal to any H on metal and, where electrons are trapped, the nearby metal or pair of metals whose spheres gain most s electrons in r²SCAN. Beside an H, those must also match the metals that hold the electrons in our DFT code. If that leaves no O or no metal, the most changed one is added, which is that within 4 Å whose 1s level the defect moves most, up or down. In, Ga and Zn count as bonded to O within 2.65, 2.35 and 2.5 Å, and to H within 2.45, 2.2 and 2.25, and H to O within 1.3.", "film's_making": "The film is modelled by 8 cubic, periodic and stoichiometric cells of 180 atoms, with no surface and no hydrogen of their own. A learned potential cooled each from a melt, at 10 K/ps from 1,900 to 700 K, at no pressure. r²SCAN relaxed the cells to zero pressure, though a cube keeps a shear stress of about 1 GPa, and aged them: it put a vacancy (neutral, and +2) or a proton at each O, or a hydride beside each metal atom, relaxed, undid that and relaxed again, and kept any form that was over 0.04 eV lower with no O–O or metal–metal bond. A wider search can still find lower ones. A sputtered or ALD film isn't made so, and its structure may differ.", "known_errors": "Against PySCF's r²SCAN with all electrons in 11 small molecules, the gradients at In, Ga and Zn were on average 10 to 12% too small with the usual potentials, and 2 to 4% with semicore ones, which free the next s and p shells. With either they were about 4% too small at O, and 3% too large at H. In four cells of amorphous InGaZnO₄, semicore potentials raised In's by 10%, Ga's by 9% and Zn's by 4%. No value here is corrected for that. In five defects' cells with the usual potentials, a cutoff of 600 eV or four k-points moved an element's in r²SCAN by under 1% on average. No larger cell was tried, and no second code has repeated a film.", "lab_check": "Against seven measured couplings of Zn, Ga and O in crystalline oxides and hydroxides, r²SCAN's median miss was 20%, which misses our bar of 15%, LAK's 20% and HSE06's 18%. r²SCAN's were 20 to 26% too small at three Ga, 43% at the one Zn, and up to 17% too large at three O. With semicore potentials, which we tried afterwards, its median miss was 18%. We found none at In or H, or in a film.", "series": "Quadrupole couplings: added H atoms in amorphous Ga₂O₃", "cell": {"name": "cell 4, site 93", "atoms_with_no_defect": "Ga72 O108", "side_Å": 12.82, "film's_density_g/cm³": 5.26}, "charge": "+1", "hydrogen_is": "a hydroxyl", "atoms_within_4_Å_of_the_defect_or_described_below,_by_their_numbers_in_this_cell,_xyz_in_Å": "H 180: 0.00 0.00 0.00; O 132: -0.17 -0.78 0.61; O 85: 0.21 1.30 -0.85; Ga 45: -0.45 0.09 2.39; Ga 38: 1.59 -1.66 0.96; O 177: 2.49 0.04 0.46; Ga 11: -2.17 -1.26 -0.46; O 81: -1.40 -0.69 -2.02; O 158: -1.31 1.57 1.56; Ga 57: -0.15 2.59 0.53; Ga 53: 2.19 0.77 -1.28; Ga 28: -0.88 1.03 -2.32; O 107: 1.62 -0.56 -2.50; O 101: -2.90 -0.47 1.02; O 93: 1.31 -0.80 2.79; O 172: 1.67 2.99 0.42; Ga 29: 1.59 -2.40 -2.04; O 135: 0.42 -3.35 1.10; O 143: -0.17 -3.02 -1.85; O 100: 2.49 -2.50 -0.49; O 118: -2.26 2.17 -1.99; Ga 36: -3.21 1.35 1.36; O 176: -2.24 -3.01 0.16; O 140: -1.61 -0.94 3.33; O 95: 0.44 1.45 3.54; Ga 15: -0.67 -3.84 -0.28; O 147: 2.28 2.39 -2.19", "nuclei": [{"nucleus": "²H of atom 180", "is": "a hydroxyl's H", "neighbours_(and_how_many_O_each_metal_has)": "nearest O at 1.006 and 1.57 Å; its O has Ga at 2.00 Å (6 O), Ga at 2.00 Å (5 O), Ga at 2.32 Å (5 O)", "C_Q_MHz": {"r²SCAN": 0.173, "LAK": 0.169, "HSE06": 0.174}, "η": {"r²SCAN": 0.01, "LAK": 0.01, "HSE06": 0.01}}, {"nucleus": "¹⁷O of atom 132", "is": "a hydroxyl's O", "neighbours_(and_how_many_O_each_metal_has)": "Ga at 2.00 Å (6 O), Ga at 2.00 Å (5 O), Ga at 2.32 Å (5 O); H at 1.006 Å", "from_the_defect_Å": 1.01, "in_the_perfect_film": "Ga at 1.84 Å (4 O), Ga at 1.89 Å (6 O), Ga at 1.90 Å (5 O)", "moved_from_there_Å": 0.17, "in_the_perfect_film_in_r²SCAN": {"C_Q_MHz": 6.15, "η": 0.18}, "C_Q_MHz": {"r²SCAN": -3.11, "LAK": -3.43, "HSE06": -3.15}, "η": {"r²SCAN": 0.33, "LAK": 0.3, "HSE06": 0.33}}, {"nucleus": "⁷¹Ga of atom 45", "is": "the most changed metal within 4 Å", "neighbours": "O at 1.82, 1.90, 1.99, 2.00 and 2.01 Å; nearest metal Ga at 2.89 Å", "from_the_defect_Å": 2.43, "in_the_perfect_film": "O at 1.83, 1.90, 1.92, 1.97 and 2.05 Å; nearest metal Ga at 2.90 Å", "moved_from_there_Å": 0.06, "in_the_perfect_film_in_r²SCAN": {"C_Q_MHz": 9.7, "η": 0.52}, "C_Q_MHz": {"r²SCAN": -13.5, "LAK": -13.5, "HSE06": -13.9}, "η": {"r²SCAN": 0.41, "LAK": 0.42, "HSE06": 0.42}}], "other_atoms_within_4_Å": {"columns": "the atom (and its neighbours), its distance from the defect in Å, C_Q in MHz in the perfect film in r²SCAN, the same here in r²SCAN, LAK and HSE06, and η here in r²SCAN", "rows": ["O 85 (Ga3) 1.57 6.36 4.54 4.34 4.64 0.49", "Ga 38 (6 O) 2.50 -17.0 9.0 9.1 9.2 0.86", "O 177 (Ga3) 2.54 4.38 4.55 4.34 4.66 0.68", "Ga 11 (5 O, was 4 O) 2.55 13.4 -21.0 -21.3 -21.9 0.79", "O 81 (Ga3) 2.55 6.31 6.87 6.52 7.03 0.15", "O 158 (Ga3) 2.57 6.39 6.62 6.30 6.78 0.37", "Ga 57 (4 O) 2.65 35.1 37.8 38.0 38.7 0.11", "Ga 53 (5 O) 2.65 -15.6 -15.7 -15.8 -16.2 0.33", "Ga 28 (4 O) 2.69 9.7 11.6 11.5 12.0 0.70", "O 107 (Ga3) 3.03 5.82 5.80 5.42 5.97 0.13", "O 101 (Ga3) 3.11 6.04 6.95 6.62 7.06 0.26", "O 93 (Ga4) 3.18 4.37 4.35 4.20 4.41 0.33", "O 172 (Ga3) 3.45 6.68 6.64 6.37 6.74 0.19", "Ga 29 (4 O) 3.52 -11.2 -14.3 -14.3 -15.0 0.06", "O 135 (Ga3) 3.55 5.41 5.59 5.19 5.79 0.37", "O 143 (Ga3) 3.55 5.51 6.11 5.74 6.26 0.34", "O 100 (Ga3) 3.56 4.98 5.01 4.68 5.17 0.65", "O 118 (Ga3) 3.71 5.68 5.71 5.40 5.90 0.57", "Ga 36 (5 O) 3.73 14.5 14.9 14.9 15.2 0.44", "O 176 (Ga3) 3.75 4.31 4.19 3.88 4.38 0.38", "O 140 (Ga3) 3.82 5.18 5.24 4.86 5.48 0.03", "O 95 (Ga3) 3.85 4.65 4.61 4.25 4.86 0.65", "Ga 15 (4 O) 3.91 7.5 -5.2 -5.2 -5.4 0.40", "O 147 (Ga3) 3.96 5.08 5.14 4.78 5.33 0.27"]}, "run_times": ["r²SCAN ground state, with core levels and field gradients, in VASP, 2 runs (180 to 181 atoms): 483 to 758 s each on 16 vCPUs (Intel Xeon).", "LAK ground state, with core levels and field gradients, in VASP (181 atoms): 1,084 s on 16 vCPUs (AMD EPYC).", "HSE06 ground state, with core levels and field gradients, in VASP (181 atoms): 2,220 s on 16 vCPUs (AMD EPYC)."]}